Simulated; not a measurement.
{"subject": "Diffusion of Si along the coincidence interface of Ir(111) with N-terminated WC-type TaN(0001)", "series": ["Solutes and the host's own atoms diffusing along the coincidence interface of Ir(111) with N-terminated WC-type TaN(0001), in which the moving element changes", "Diffusion of Si along interfaces of Ir (fcc), in which the liner or cap changes"], "method": "Plane-wave PAW r²SCAN, at a cutoff of 570 eV, with no spin–orbit coupling, zero-point energy, tunnelling or entropy. The periodic cell has 184 sites and one defect, 10.9 Å from its images. Its size is fixed, as are the atoms at its second interface, 12.8 Å away through the Ir and 10.0 Å on the other side. The perfect crystal's cell has 108 sites, and meshes that are about as dense. A learned potential proposed the defect's forms and the hops between them, some of several atoms at once, from 4.5 Å into the Ir, where heights are negative, to 1.0 Å beyond the interface. The guest wasn't tried on the sites of the TaN or inside that, where it may lie lower. An optimiser of ours then relaxed on r²SCAN's forces the forms that might be lowest, and the forms and saddles of the lowest routes, aiming at 0.03 eV/Å, on 4 k-points and with a Gaussian smearing of 0.25 eV. Those runs had no spin. It passed by those of the host's hops that the potential, corrected by the case's DFT results, put about 0.3 eV or more under their route's top. For some lesser hop it found only a path that stays under the route's top, and no saddle. Hops in which atoms pass from site to site in a ring round the cell were left out. Each relaxed hop was traced from end to end, in steps that move no atom by more than about 1 Å, so a short one may have no points but its ends and its top. No frequencies were calculated. Each energy is a single point on 25 k-points, with a search for lower electronic states, extrapolated from a smearing of 0.15 eV. There the program solves a few k-points and interpolates to the rest, and the search's trials take a coarser mesh. The other methods are such single points on r²SCAN's deciding structures, on 25 k-points, scaled to their own volume of Ir: PBEsol (480 eV, lengths × 0.9959) and RPBE (480 eV, lengths × 1.011). Lengths, charges and moments are r²SCAN's. A route is a chain of hops that carries Si on without end, at least partly along the named direction, and its migration barrier is its highest point over that defect's lowest form. A guest and its vacancy or extra atom travel together, within about half the cell's width, so routes on which they part are left out. Each activation energy counts from the lowest state in its own cell, so where the interface binds the mover it can have a higher one than the crystal and still carry more. An activation energy adds the cost of forming that defect from the lowest state of Si in the same cell, with the host's atoms taken from or given to the perfect crystal.", "known_errors": "In random cases without a gap, a second search, twice as hard and on another potential, changed the easiest direction's value by 0.03 eV on average (2% of the mean value), and by over 0.1 eV in 4 of 32, and the other direction's by 0.02 eV on average (1% of the mean value), and by over 0.1 eV in 3 of 32. In tests, mostly of metals' grain boundaries, a new search in a cell of about twice the area changed the easiest direction's value by 0.15 eV on average (8% of the mean value), and by over 0.1 eV in 7 of 12, and the other direction's by 0.13 eV on average (6% of the mean value), and by over 0.1 eV in 3 of 11. One ordered boundary or interface at 0 K isn't a real one, which is more disordered and has many routes.", "lab_check": "This sort missed its lab check, of activation energies along wires' interfaces. Differences between liners or caps were off by 0.39 eV, or 128% of their measured size. Real liners and caps are often amorphous, and ours are crystals.", "clean_interface": {"method": "r²SCAN", "surface_cells_of_wire_and_partner": [16, 13], "angle_between_their_shortest_lattice_vectors_deg": 13.9, "wire_strain_percent": 0, "partner_principal_strains_percent": [2.7, 2.7], "wire_thickness_A": 12.8, "partner_thickness_A": 10.0, "wire_atoms_in_a_full_layer": 16, "wire_atoms_added_at_the_interface": -3, "wires_outer_layers": [{"atoms": 13, "spacing_from_the_partners_first_layer_A": 1.84}], "pairs_across_the_interface": {"Ir-N": {"shortest_A": 1.97, "within_2.54_A": {"pairs_per_nm2": 12.7, "mean_A": 1.99}}, "Ir-Ta": {"shortest_A": 3.02, "within_3.73_A": {"pairs_per_nm2": 28.3, "mean_A": 3.42}}}, "work_of_separation_J_m2": 2.95, "parted_face": "The faces keep the interface's own arrangement or number of atoms, so they aren't both perfect.", "work_of_adhesion_against_a_perfect_face_J_m2": 2.29, "work_of_parting_one_layer_within_the_wire_J_m2": 4.73, "found_by": "learned potentials' searches over translations and the number of the wire's atoms, with the lowest forms relaxed in r²SCAN. The orientation and termination were chosen, and the interface was kept sharp."}, "in_the_perfect_crystal": [{"defect": "Si on a site", "searched": {"PET-MAD": {"starts": 5, "forms": 1}, "r²SCAN": {"forms": 1}}, "forms": [{"form": "A", "Si": {"neighbours_A": {"Ir": [2.7, 2.7, 2.7, 2.7, 2.7, 2.7, 2.7, 2.7, 2.7, 2.7, 2.7, 2.7]}, "next_atom_beyond_those_A": 3.84, "Voronoi_volume_A3": 13.9, "from_the_nearest_Ir_site_A": 0.0, "Bader_charge_e": 1.0}, "over_the_lowest_form_eV": {"r²SCAN": 0.0}}], "lowest_form_over_the_lowest_state_of_Si_here_eV": {"r²SCAN": 0.0, "PBEsol": 0.0, "RPBE": 0.0}}, {"defect": "Si in place of Ir, with one Ir vacancy", "searched": {"PET-MAD": {"starts": 20, "forms": 4, "paths": 8}, "r²SCAN": {"forms": 3, "paths": 2}}, "forms": [{"form": "A", "Si": {"neighbours_A": {"Ir": [2.57, 2.57, 2.57, 2.58, 2.7, 2.7, 2.81, 2.81, 2.81, 2.81, 2.9]}, "next_atom_beyond_those_A": 3.66, "Voronoi_volume_A3": 15.2, "from_the_nearest_Ir_site_A": 0.22, "Bader_charge_e": 1.0}, "emptiest_Ir_site_before_it_was_emptied": {"neighbours_A": {"Ir": [2.72, 2.72, 2.72, 2.72, 2.72, 2.72, 2.72, 2.72, 2.72, 2.72, 2.72, 2.72]}, "next_atom_beyond_those_A": 3.84, "Voronoi_volume_A3": 14.2}, "nearest_atom_to_that_site_now_A": 2.5, "Si_to_that_A": 2.5, "over_the_lowest_form_eV": {"r²SCAN": 0.0}}, {"form": "B", "Si": {"neighbours_A": {"Ir": [2.63, 2.63, 2.64, 2.64, 2.64, 2.7, 2.7, 2.76, 2.76, 2.76, 2.76, 2.85]}, "next_atom_beyond_those_A": 3.75, "Voronoi_volume_A3": 14.0, "from_the_nearest_Ir_site_A": 0.13, "Bader_charge_e": 1.02}, "emptiest_Ir_site_before_it_was_emptied": {"neighbours_A": {"Ir": [2.72, 2.72, 2.72, 2.72, 2.72, 2.72, 2.72, 2.72, 2.72, 2.72, 2.72, 2.72]}, "next_atom_beyond_those_A": 3.84, "Voronoi_volume_A3": 14.2}, "nearest_atom_to_that_site_now_A": 2.67, "Si_to_that_A": 5.31, "over_the_lowest_form_eV": {"r²SCAN": 0.09}}], "lowest_form_over_the_lowest_state_of_Si_here_eV": {"r²SCAN": 1.51, "PBEsol": 1.73, "RPBE": 1.41}, "main_hops": [{"hop": 1, "between_forms": ["A", "A"], "atoms_that_move_A": [["Si", 2.29]], "Si_at_the_top": {"neighbours_A": {"Ir": [2.34, 2.35, 2.35, 2.35]}, "next_atom_beyond_those_A": 3.0, "Voronoi_volume_A3": 17.0, "Bader_charge_e": 1.72}, "top_over_its_two_ends_eV": {"r²SCAN": [0.1, 0.1]}, "top_over_the_lowest_form_eV": {"r²SCAN": 0.1}}, {"hop": 2, "between_forms": ["A", "A"], "atoms_that_move_A": [["Ir", 2.63]], "Ir_at_the_top": {"neighbours_A": {"Si": [2.27], "Ir": [2.48, 2.53, 2.69, 2.69, 2.79]}, "next_atom_beyond_those_A": 3.23, "Voronoi_volume_A3": 17.8, "Bader_charge_e": -0.45}, "top_over_its_two_ends_eV": {"r²SCAN": [1.7, 1.7]}, "top_over_the_lowest_form_eV": {"r²SCAN": 1.7}}], "lowest_route_in_any_direction": {"hops_in_a_repeat": 4, "repeat_A": 2.72, "highest_hop": 2, "migration_barrier_eV": {"r²SCAN": 1.7, "PBEsol": 1.88, "RPBE": 1.57}}}, {"defect": "Si as an interstitial, or on a site beside an interstitial Ir atom", "not_calculated": "The learned potential put this defect's forms, and any routes that it found, over 1 eV above another's."}], "at_the_interface": [{"defect": "Si on a site", "searched": {"PET-MAD": {"starts": 45, "forms": 29}, "r²SCAN": {"forms": 4}}, "forms": [{"form": "A", "Si": {"height_A": -0.87, "neighbours_A": {"N": [1.77]}, "next_atom_beyond_those_A": 2.37, "Voronoi_volume_A3": 14.4, "from_the_nearest_Ir_site_A": 0.4, "Bader_charge_e": 1.91}, "over_the_lowest_form_eV": {"r²SCAN": 0.0}}], "lowest_form_over_the_lowest_state_of_Si_here_eV": {"r²SCAN": 0.0, "PBEsol": 0.0, "RPBE": 0.0}}, {"defect": "Si in place of Ir, with one Ir vacancy", "searched": {"PET-MAD": {"starts": 292, "forms": 389, "paths": 559}, "r²SCAN": {"forms": 35, "paths": 27, "further_tops_looked_at": 3}}, "forms": [{"form": "A", "Si": {"height_A": -0.88, "neighbours_A": {"N": [1.77]}, "next_atom_beyond_those_A": 2.4, "Voronoi_volume_A3": 14.4, "from_the_nearest_Ir_site_A": 0.39, "Bader_charge_e": 1.84}, "emptiest_Ir_site_before_it_was_emptied": {"height_A": -0.9, "neighbours_A": {"N": [2.02]}, "next_atom_beyond_those_A": 2.53, "Voronoi_volume_A3": 15.9}, "nearest_atom_to_that_site_now_A": 2.15, "Si_to_that_A": 3.0, "over_the_lowest_form_eV": {"r²SCAN": 0.0}}, {"form": "B", "Si": {"height_A": -0.87, "neighbours_A": {"N": [1.77]}, "next_atom_beyond_those_A": 2.39, "Voronoi_volume_A3": 14.5, "from_the_nearest_Ir_site_A": 0.49, "Bader_charge_e": 1.9}, "emptiest_Ir_site_before_it_was_emptied": {"height_A": -0.9, "neighbours_A": {"N": [2.02]}, "next_atom_beyond_those_A": 2.53, "Voronoi_volume_A3": 15.9}, "nearest_atom_to_that_site_now_A": 2.16, "Si_to_that_A": 2.96, "over_the_lowest_form_eV": {"r²SCAN": 0.01}}, {"form": "C", "Si": {"height_A": -0.93, "neighbours_A": {"N": [1.79]}, "next_atom_beyond_those_A": 2.43, "Voronoi_volume_A3": 15.4, "from_the_nearest_Ir_site_A": 0.24, "Bader_charge_e": 1.66}, "emptiest_Ir_site_before_it_was_emptied": {"height_A": -0.89, "neighbours_A": {"N": [1.99]}, "next_atom_beyond_those_A": 2.63, "Voronoi_volume_A3": 14.0}, "nearest_atom_to_that_site_now_A": 1.99, "Si_to_that_A": 2.5, "over_the_lowest_form_eV": {"r²SCAN": 0.64}}, {"form": "D", "Si": {"height_A": -0.94, "neighbours_A": {"N": [1.81]}, "next_atom_beyond_those_A": 2.5, "Voronoi_volume_A3": 14.1, "from_the_nearest_Ir_site_A": 0.19, "Bader_charge_e": 1.55}, "emptiest_Ir_site_before_it_was_emptied": {"height_A": -0.88, "neighbours_A": {"N": [2.0]}, "next_atom_beyond_those_A": 2.62, "Voronoi_volume_A3": 15.0}, "nearest_atom_to_that_site_now_A": 2.02, "Si_to_that_A": 2.71, "host_atoms_well_off_their_sites": 1, "over_the_lowest_form_eV": {"r²SCAN": 0.76}}, {"form": "E", "Si": {"height_A": -0.85, "neighbours_A": {"N": [1.77]}, "next_atom_beyond_those_A": 2.36, "Voronoi_volume_A3": 14.2, "from_the_nearest_Ir_site_A": 0.51, "Bader_charge_e": 2.09}, "emptiest_Ir_site_before_it_was_emptied": {"height_A": -0.97, "neighbours_A": {"N": [1.98]}, "next_atom_beyond_those_A": 2.65, "Voronoi_volume_A3": 13.3}, "nearest_atom_to_that_site_now_A": 1.83, "Si_to_that_A": 2.86, "host_atoms_well_off_their_sites": 1, "over_the_lowest_form_eV": {"r²SCAN": 1.1}}, {"form": "F", "Si": {"height_A": -0.51, "neighbours_A": {"N": [1.82, 1.92]}, "next_atom_beyond_those_A": 2.61, "Voronoi_volume_A3": 14.5, "from_the_nearest_Ir_site_A": 0.84, "Bader_charge_e": 1.8}, "emptiest_Ir_site_before_it_was_emptied": {"height_A": -0.9, "neighbours_A": {"N": [1.98]}, "next_atom_beyond_those_A": 2.59, "Voronoi_volume_A3": 15.3}, "nearest_atom_to_that_site_now_A": 1.95, "Si_to_that_A": 2.07, "over_the_lowest_form_eV": {"r²SCAN": 1.22}}], "lowest_form_over_the_lowest_state_of_Si_here_eV": {"r²SCAN": 0.78, "PBEsol": 0.95, "RPBE": 0.48}, "main_hops": [{"hop": 1, "between_forms": ["one that isn't listed", "one that isn't listed"], "atoms_that_move_A": [["Ir", 2.76]], "Ir_at_the_top": {"height_A": -0.76, "neighbours_A": {"N": [1.95]}, "next_atom_beyond_those_A": 2.5, "Voronoi_volume_A3": 15.8, "Bader_charge_e": 0.27}, "top_over_the_lowest_form_eV": {"r²SCAN": 1.92}}, {"hop": 2, "between_forms": ["F", "D"], "atoms_that_move_A": [["Ir", 2.43], ["Si", 1.02]], "Si_at_the_top": {"height_A": -0.44, "neighbours_A": {"N": [1.81, 1.89]}, "next_atom_beyond_those_A": 2.54, "Voronoi_volume_A3": 14.4, "Bader_charge_e": 1.84}, "top_over_its_two_ends_eV": {"r²SCAN": [0.77, 1.22]}, "top_over_the_lowest_form_eV": {"r²SCAN": 1.98}}, {"hop": 3, "between_forms": ["E", "C"], "atoms_that_move_A": [["Ir", 2.78], ["Ir", 0.9]], "Ir_at_the_top": {"height_A": -0.76, "neighbours_A": {"N": [1.99]}, "next_atom_beyond_those_A": 2.55, "Voronoi_volume_A3": 14.6, "Bader_charge_e": 0.23}, "top_over_its_two_ends_eV": {"r²SCAN": [0.88, 1.34]}, "top_over_the_lowest_form_eV": {"r²SCAN": 1.99}}], "lowest_route_along_[-101]": {"hops_in_a_repeat": 31, "repeat_A": {"[-101]": 5.44, "[1-21]": 9.42}, "highest_hop": 3, "migration_barrier_eV": {"r²SCAN": 1.99, "PBEsol": 2.01, "RPBE": 1.96}}, "lowest_route_along_[1-21]": {"hops_in_a_repeat": 31, "repeat_A": {"[-101]": 5.44, "[1-21]": 9.42}, "highest_hop": 3, "migration_barrier_eV": {"r²SCAN": 1.99, "PBEsol": 2.01, "RPBE": 1.96}}}, {"defect": "Si as an interstitial, or on a site beside an interstitial Ir atom", "searched": {"PET-MAD": {"starts": 331, "forms": 172, "paths": 737}, "r²SCAN": {"forms": 34, "paths": 24, "further_tops_looked_at": 18}}, "forms": [{"form": "A", "Si": {"height_A": -0.81, "neighbours_A": {"N": [1.78]}, "next_atom_beyond_those_A": 2.4, "Voronoi_volume_A3": 13.6, "from_the_nearest_Ir_site_A": 0.48, "Bader_charge_e": 1.95}, "Ir_atom_farthest_off_a_site": {"height_A": -0.86, "neighbours_A": {"N": [2.19, 2.39], "Si": [2.4], "Ir": [2.57, 2.6, 2.65, 2.66]}, "next_atom_beyond_those_A": 2.96, "Voronoi_volume_A3": 14.5, "from_the_nearest_Ir_site_A": 2.24}, "Si_to_that_A": 2.4, "host_atoms_well_off_their_sites": 1, "over_the_lowest_form_eV": {"r²SCAN": 0.0}}, {"form": "B", "Si": {"height_A": -1.3, "neighbours_A": {"Ir": [2.39, 2.39, 2.42, 2.45, 2.46, 2.48, 2.97, 2.97, 3.01], "N": [2.8, 2.83, 2.9]}, "next_atom_beyond_those_A": 3.44, "Voronoi_volume_A3": 13.0, "from_the_nearest_Ir_site_A": 2.35, "Bader_charge_e": 1.63}, "over_the_lowest_form_eV": {"r²SCAN": 0.05}}, {"form": "C", "Si": {"height_A": -0.8, "neighbours_A": {"N": [1.77]}, "next_atom_beyond_those_A": 2.37, "Voronoi_volume_A3": 13.3, "from_the_nearest_Ir_site_A": 0.52, "Bader_charge_e": 2.02}, "Ir_atom_farthest_off_a_site": {"height_A": -0.89, "neighbours_A": {"N": [2.13, 2.53], "Ir": [2.57, 2.67, 2.7, 2.71, 2.73, 2.75, 2.78]}, "next_atom_beyond_those_A": 3.11, "Voronoi_volume_A3": 14.4, "from_the_nearest_Ir_site_A": 2.11}, "Si_to_that_A": 4.53, "host_atoms_well_off_their_sites": 2, "over_the_lowest_form_eV": {"r²SCAN": 0.09}}, {"form": "D", "Si": {"height_A": -1.3, "neighbours_A": {"Ir": [2.4, 2.43, 2.48, 2.48, 2.48, 2.48, 2.92, 3.01], "N": [2.69, 2.85, 3.13]}, "next_atom_beyond_those_A": 3.51, "Voronoi_volume_A3": 13.8, "from_the_nearest_Ir_site_A": 0.6, "Bader_charge_e": 1.46}, "Ir_atom_farthest_off_a_site": {"height_A": -0.81, "neighbours_A": {"N": [2.02, 2.62], "Si": [2.4], "Ir": [2.59, 2.76]}, "next_atom_beyond_those_A": 2.76, "Voronoi_volume_A3": 15.1, "from_the_nearest_Ir_site_A": 1.92}, "Si_to_that_A": 2.4, "host_atoms_well_off_their_sites": 1, "over_the_lowest_form_eV": {"r²SCAN": 0.29}}, {"form": "E", "Si": {"height_A": -1.33, "neighbours_A": {"Ir": [2.35, 2.37, 2.39, 2.44, 2.47, 2.69, 2.73], "N": [2.66, 2.88]}, "next_atom_beyond_those_A": 3.07, "Voronoi_volume_A3": 13.2, "from_the_nearest_Ir_site_A": 0.58, "Bader_charge_e": 1.62}, "Ir_atom_farthest_off_a_site": {"height_A": -0.77, "neighbours_A": {"N": [2.03], "Si": [2.35]}, "next_atom_beyond_those_A": 2.67, "Voronoi_volume_A3": 13.5, "from_the_nearest_Ir_site_A": 1.92}, "Si_to_that_A": 2.35, "host_atoms_well_off_their_sites": 1, "over_the_lowest_form_eV": {"r²SCAN": 0.41}}, {"form": "F", "Si": {"height_A": -0.88, "neighbours_A": {"N": [1.82]}, "next_atom_beyond_those_A": 2.45, "Voronoi_volume_A3": 14.3, "from_the_nearest_Ir_site_A": 0.11, "Bader_charge_e": 1.5}, "Ir_atom_farthest_off_a_site": {"height_A": -0.97, "neighbours_A": {"N": [2.44, 2.59, 2.74], "Ir": [2.58, 2.58, 2.6, 2.61, 2.66, 2.67, 2.86, 2.9], "Ta": [3.0]}, "next_atom_beyond_those_A": 3.75, "Voronoi_volume_A3": 14.1, "from_the_nearest_Ir_site_A": 2.41}, "Si_to_that_A": 5.17, "host_atoms_well_off_their_sites": 2, "over_the_lowest_form_eV": {"r²SCAN": 0.46}}, {"form": "G", "Si": {"height_A": -1.33, "neighbours_A": {"Ir": [2.37, 2.37, 2.42, 2.42, 2.45, 2.64, 2.74], "N": [2.75, 2.78]}, "next_atom_beyond_those_A": 3.1, "Voronoi_volume_A3": 13.2, "from_the_nearest_Ir_site_A": 0.59, "Bader_charge_e": 1.61}, "Ir_atom_farthest_off_a_site": {"height_A": -0.79, "neighbours_A": {"N": [1.98], "Si": [2.37]}, "next_atom_beyond_those_A": 2.66, "Voronoi_volume_A3": 14.1, "from_the_nearest_Ir_site_A": 1.97}, "Si_to_that_A": 2.37, "host_atoms_well_off_their_sites": 2, "over_the_lowest_form_eV": {"r²SCAN": 0.56}}], "lowest_form_over_the_lowest_state_of_Si_here_eV": {"r²SCAN": 0.41, "PBEsol": 0.22, "RPBE": 0.42}, "main_hops": [{"hop": 1, "between_forms": ["one that isn't listed", "G"], "atoms_that_move_A": [["Ir", 1.93]], "Ir_at_the_top": {"height_A": -1.01, "neighbours_A": {"N": [1.95]}, "next_atom_beyond_those_A": 2.47, "Voronoi_volume_A3": 16.5, "Bader_charge_e": 0.29}, "top_over_the_lowest_form_eV": {"r²SCAN": 1.5}}, {"hop": 2, "between_forms": ["one that isn't listed", "one that isn't listed"], "atoms_that_move_A": [["Ir", 1.86], ["Ir", 1.73], ["Si", 1.61]], "Si_at_the_top": {"height_A": -1.31, "neighbours_A": {"Ir": [2.36, 2.41, 2.43, 2.48, 2.49, 2.6], "N": [2.83, 2.84, 2.84]}, "next_atom_beyond_those_A": 3.45, "Voronoi_volume_A3": 15.2, "Bader_charge_e": 1.56}, "top_over_the_lowest_form_eV": {"r²SCAN": 1.53}}, {"hop": 3, "between_forms": ["E", "D"], "atoms_that_move_A": [["Si", 2.67], ["Ir", 1.89], ["Ir", 1.86]], "Si_at_the_top": {"height_A": -1.21, "neighbours_A": {"Ir": [2.29, 2.31, 2.31, 2.35, 2.39, 2.62, 2.86], "N": [2.56, 2.78]}, "next_atom_beyond_those_A": 3.38, "Voronoi_volume_A3": 12.2, "Bader_charge_e": 2.02}, "top_over_its_two_ends_eV": {"r²SCAN": [1.12, 1.24]}, "top_over_the_lowest_form_eV": {"r²SCAN": 1.53}}, {"hop": 4, "between_forms": ["G", "F"], "atoms_that_move_A": [["Si", 3.16], ["Ir", 2.62]], "Si_at_the_top": {"height_A": -1.3, "neighbours_A": {"Ir": [2.27, 2.28, 2.29, 2.33, 2.57, 2.63], "N": [2.71, 2.78]}, "next_atom_beyond_those_A": 3.33, "Voronoi_volume_A3": 13.6, "Bader_charge_e": 2.02}, "top_over_its_two_ends_eV": {"r²SCAN": [0.99, 1.08]}, "top_over_the_lowest_form_eV": {"r²SCAN": 1.55}}], "lowest_route_along_[-101]": {"hops_in_a_repeat": 12, "repeat_A": {"[-101]": 10.87, "[1-21]": 0.0}, "highest_hop": 3, "migration_barrier_eV": {"r²SCAN": 1.53, "PBEsol": 1.8, "RPBE": 1.39}}, "lowest_route_along_[1-21]": {"hops_in_a_repeat": 11, "repeat_A": {"[-101]": 5.44, "[1-21]": 9.42}, "highest_hop": 4, "migration_barrier_eV": {"r²SCAN": 1.55, "PBEsol": 1.8, "RPBE": 1.43}}}], "result": {"in the perfect crystal": {"carried_in_r²SCAN_by": "Si in place of Ir, with one Ir vacancy", "activation_energy_eV": {"r²SCAN": 3.21, "PBEsol": 3.61, "RPBE": 2.99}}, "along [-101]": {"carried_in_r²SCAN_by": "Si as an interstitial, or on a site beside an interstitial Ir atom", "activation_energy_eV": {"r²SCAN": 1.94, "PBEsol": 2.02, "RPBE": 1.82}}, "along [1-21]": {"carried_in_r²SCAN_by": "Si as an interstitial, or on a site beside an interstitial Ir atom", "activation_energy_eV": {"r²SCAN": 1.96, "PBEsol": 2.02, "RPBE": 1.85}}, "segregation_energy_eV_negative_if_bound": {"r²SCAN": -1.48, "PBEsol": -1.41, "RPBE": -1.42}, "easiest_top_over_the_lowest_state_in_the_perfect_crystal_eV": {"r²SCAN": 0.46, "PBEsol": 0.61, "RPBE": 0.4}, "easiest_direction_less_the_perfect_crystal_eV": {"r²SCAN": -1.27, "PBEsol": -1.58, "RPBE": -1.17}, "agreement": "The methods agree on the sign. In r²SCAN, PBEsol and RPBE the activation energy is lower along the interface. They span 0.41 eV, or 26% of the largest.", "with_the_segregation_energy_counted": {"about": "That difference plus the segregation energy is the change in the activation energy of the flux of Si, while it's dilute and in equilibrium with the perfect crystal. A strongly bound one soon fills its sites, and then gains less.", "easiest_direction_less_the_perfect_crystal_eV": {"r²SCAN": -2.75, "PBEsol": -2.99, "RPBE": -2.59}, "agreement": "The methods agree on the sign. In r²SCAN, PBEsol and RPBE that flux has a lower activation energy along the interface. They span 0.40 eV, or 13% of the largest."}, "log10_rates": {"about": "The common logarithm of (kT/h) exp(−E/kT), per second, with that activation energy as E. The prefactor is assumed, and entropies and correlation are left out, so it may be off by a few powers of ten.", "at_100_C": {"easiest direction": {"r²SCAN": -13.3, "PBEsol": -14.4, "RPBE": -11.7, "spread": 2.7}, "perfect crystal": {"r²SCAN": -30.5, "PBEsol": -35.9, "RPBE": -27.5, "spread": 8.4}}, "at_400_C": {"easiest direction": {"r²SCAN": -1.4, "PBEsol": -2.0, "RPBE": -0.5, "spread": 1.5}, "perfect crystal": {"r²SCAN": -10.9, "PBEsol": -13.9, "RPBE": -9.2, "spread": 4.7}}}}, "structures": {"of": "Si as an interstitial, or on a site beside an interstitial Ir atom, at the interface, relaxed in r²SCAN", "cell_A": [[10.8748, 0.0, 0.0], [-5.4374, 9.4178, 0.0], [-0.4424, 0.3898, 22.8331]], "interface_at_z_A": 11.42, "symbols": "Ta Ta Ta Ta Ta Ta Ta Ta Ta Ta Ta Ta Ta N N N N N N N N N N N N N Ir Ir Ir Ir Ir Ir Ir Ir Ir Ir Ir Ir Ir Ir Ir Ir N N N N N N N N N N N N N Ta Ta Ta Ta Ta Ta Ta Ta Ta Ta Ta Ta Ta N N N N N N N N N N N N N Ta Ta Ta Ta Ta Ta Ta Ta Ta Ta Ta Ta Ta N N N N N N N N N N N N N Ir Ir Ir Ir Ir Ir Ir Ir Ir Ir Ir Ir Ir Ir Ir Ir Ir Ir Ir Ir Ir Ir Ir Ir Ir Ir Ir Ir Ir Ir Ir Ir Ir Ir Ir Ir Ir Ir Ir Ir Ir Ir Ir Ir Ir Ir Ir Ir Ir Ir Ir Ir Ir Ir Ir Ir Ir Ir Ir Ir Ir Ir Ir Ir Ir Ir Ir Ir Ir Ir Ir Ir Ir Ir Ir Ir Ir Si", "lowest_form_A": [[4.24, 8.22, 19.28], [6.31, 6.03, 19.2], [-3.7, 8.93, 19.24], [8.37, 3.82, 19.23], [-1.63, 6.71, 19.24], [-0.82, 9.67, 19.27], [-0.36, 1.66, 19.29], [0.43, 4.55, 19.25], [1.27, 7.48, 19.29], [7.55, 0.94, 19.28], [2.52, 2.43, 19.24], [3.36, 5.34, 19.24], [5.44, 3.14, 19.21], [6.0, 7.68, 20.37], [-2.93, 5.48, 20.34], [-2.02, 8.35, 20.38], [-0.93, 3.29, 20.42], [-0.01, 6.17, 20.42], [0.79, 9.21, 20.48], [1.41, 1.15, 20.45], [2.12, 4.19, 20.41], [3.01, 7.04, 20.4], [9.27, 0.47, 20.51], [4.17, 2.06, 20.4], [5.05, 4.89, 20.34], [7.04, 2.67, 20.37], [-0.43, 0.52, 22.31], [-1.57, 2.99, 22.34], [-3.02, 5.28, 22.33], [-4.5, 7.58, 22.34], [2.23, 0.54, 22.32], [1.05, 2.86, 22.46], [-0.28, 5.34, 22.25], [-1.76, 7.7, 22.26], [5.24, 0.46, 22.2], [3.84, 2.7, 22.31], [2.41, 5.04, 22.28], [1.03, 7.58, 22.39], [7.89, 0.48, 22.34], [6.6, 2.84, 22.31], [5.12, 5.13, 22.32], [3.67, 7.46, 22.26], [5.82, 7.77, 12.42], [-2.94, 5.54, 12.35], [-2.11, 8.38, 12.37], [-0.7, 3.3, 12.38], [0.0, 6.25, 12.25], [0.87, 9.16, 12.23], [1.29, 1.15, 12.42], [2.15, 4.05, 12.31], [3.0, 7.08, 12.36], [9.29, 0.45, 12.4], [4.25, 1.91, 12.31], [5.03, 4.78, 12.31], [7.14, 2.66, 12.26], [4.19, 8.21, 13.58], [6.28, 6.01, 13.47], [-3.72, 8.9, 13.53], [8.42, 3.82, 13.47], [-1.64, 6.71, 13.49], [-0.8, 9.63, 13.47], [-0.39, 1.68, 13.55], [0.48, 4.59, 13.47], [1.27, 7.47, 13.47], [7.56, 0.96, 13.48], [2.57, 2.39, 13.48], [3.37, 5.31, 13.46], [5.49, 3.11, 13.47], [5.89, 7.71, 15.0], [-2.89, 5.52, 14.96], [-2.06, 8.43, 14.98], [-0.8, 3.36, 14.98], [0.03, 6.26, 14.95], [0.86, 9.16, 14.95], [1.3, 1.19, 15.0], [2.13, 4.1, 14.96], [2.94, 6.99, 14.98], [9.21, 0.48, 15.01], [4.22, 1.91, 14.96], [5.05, 4.82, 14.95], [7.15, 2.63, 14.95], [4.21, 8.2, 16.4], [6.3, 6.02, 16.35], [-3.73, 8.92, 16.38], [8.4, 3.84, 16.36], [-1.64, 6.74, 16.36], [-0.81, 9.64, 16.37], [-0.39, 1.68, 16.4], [0.45, 4.57, 16.36], [1.28, 7.47, 16.38], [7.55, 0.95, 16.38], [2.54, 2.4, 16.37], [3.37, 5.3, 16.36], [5.46, 3.12, 16.35], [5.89, 7.72, 17.76], [-2.9, 5.53, 17.74], [-2.04, 8.44, 17.76], [-0.81, 3.36, 17.77], [0.03, 6.26, 17.78], [0.86, 9.16, 17.8], [1.3, 1.2, 17.78], [2.11, 4.1, 17.76], [2.94, 7.0, 17.78], [9.24, 0.47, 17.82], [4.21, 1.92, 17.76], [5.04, 4.82, 17.73], [7.13, 2.62, 17.76], [-4.0, 8.74, 1.69], [0.12, 1.7, 1.72], [-1.23, 4.1, 1.68], [-2.61, 6.42, 1.66], [-1.25, 8.76, 1.64], [2.86, 1.66, 1.72], [1.48, 4.05, 1.69], [0.1, 6.42, 1.68], [1.5, 8.75, 1.68], [5.59, 1.66, 1.66], [4.22, 4.0, 1.66], [2.84, 6.36, 1.66], [4.2, 8.73, 1.68], [8.31, 1.71, 1.68], [6.93, 4.04, 1.65], [5.53, 6.37, 1.66], [-2.59, 7.97, 3.89], [1.47, 0.9, 3.93], [0.12, 3.27, 3.88], [-1.25, 5.63, 3.9], [0.14, 7.97, 3.9], [4.21, 0.89, 3.89], [2.84, 3.24, 3.88], [1.49, 5.6, 3.9], [2.85, 7.96, 3.88], [6.93, 0.9, 3.88], [5.56, 3.25, 3.88], [4.2, 5.6, 3.88], [5.54, 7.95, 3.9], [9.64, 0.91, 3.89], [8.28, 3.26, 3.88], [6.91, 5.61, 3.88], [-1.23, 7.19, 6.11], [2.85, 0.12, 6.11], [1.46, 2.48, 6.12], [0.12, 4.84, 6.1], [1.5, 7.18, 6.13], [5.57, 0.13, 6.11], [4.19, 2.47, 6.11], [2.83, 4.81, 6.1], [4.19, 7.17, 6.11], [2.84, 9.54, 6.1], [6.91, 2.49, 6.11], [5.55, 4.82, 6.12], [-3.95, 7.18, 6.1], [0.11, 0.12, 6.11], [-1.25, 2.49, 6.12], [-2.6, 4.84, 6.12], [0.16, 6.42, 8.33], [-1.21, 8.81, 8.33], [2.81, 1.72, 8.33], [1.42, 4.06, 8.35], [2.85, 6.37, 8.39], [1.48, 8.76, 8.3], [5.55, 1.73, 8.34], [4.16, 4.01, 8.31], [5.57, 6.37, 8.32], [4.19, 8.72, 8.31], [8.24, 1.69, 8.34], [6.89, 4.06, 8.33], [-2.56, 6.47, 8.34], [-3.96, 8.77, 8.31], [0.06, 1.69, 8.32], [-1.29, 4.1, 8.35], [-1.05, 5.81, 10.51], [-2.5, 8.1, 10.45], [4.18, 1.11, 10.49], [2.64, 3.32, 10.53], [4.45, 5.32, 10.5], [0.75, 7.76, 10.55], [6.87, 0.84, 10.5], [8.07, 3.21, 10.54], [9.57, 0.81, 10.47], [7.1, 5.68, 10.54], [1.4, 0.93, 10.46], [-0.09, 3.25, 10.48], [5.56, 7.92, 10.46], [3.12, 7.33, 10.6]], "top_of_the_easiest_route_A": [[4.24, 8.22, 19.28], [6.31, 6.03, 19.2], [-3.7, 8.93, 19.24], [8.37, 3.82, 19.23], [-1.63, 6.71, 19.24], [-0.82, 9.67, 19.27], [-0.36, 1.66, 19.29], [0.43, 4.55, 19.25], [1.27, 7.48, 19.29], [7.55, 0.94, 19.28], [2.52, 2.43, 19.24], [3.36, 5.34, 19.24], [5.44, 3.14, 19.21], [6.0, 7.68, 20.37], [-2.93, 5.48, 20.34], [-2.02, 8.35, 20.38], [-0.93, 3.29, 20.42], [-0.01, 6.17, 20.42], [0.79, 9.21, 20.48], [1.41, 1.15, 20.45], [2.12, 4.19, 20.41], [3.01, 7.04, 20.4], [9.27, 0.47, 20.51], [4.17, 2.06, 20.4], [5.05, 4.89, 20.34], [7.04, 2.67, 20.37], [-0.43, 0.52, 22.31], [-1.57, 2.99, 22.34], [-3.02, 5.28, 22.33], [-4.5, 7.58, 22.34], [2.23, 0.54, 22.32], [1.05, 2.86, 22.46], [-0.28, 5.34, 22.25], [-1.76, 7.7, 22.26], [5.24, 0.46, 22.2], [3.84, 2.7, 22.31], [2.41, 5.04, 22.28], [1.03, 7.58, 22.39], [7.89, 0.48, 22.34], [6.6, 2.84, 22.31], [5.12, 5.13, 22.32], [3.67, 7.46, 22.26], [5.81, 7.81, 12.42], [-2.97, 5.53, 12.39], [-2.14, 8.41, 12.39], [-0.77, 3.38, 12.38], [0.05, 6.3, 12.35], [0.87, 9.19, 12.36], [1.27, 1.17, 12.42], [2.13, 4.08, 12.31], [2.9, 7.11, 12.34], [9.25, 0.52, 12.41], [4.24, 1.94, 12.31], [4.99, 4.83, 12.3], [7.11, 2.74, 12.4], [4.17, 8.23, 13.54], [6.27, 6.06, 13.48], [-3.74, 8.93, 13.55], [8.42, 3.88, 13.54], [-1.65, 6.75, 13.52], [-0.82, 9.66, 13.48], [-0.4, 1.73, 13.53], [0.47, 4.61, 13.49], [1.25, 7.51, 13.52], [7.54, 1.02, 13.5], [2.55, 2.42, 13.48], [3.35, 5.36, 13.46], [5.44, 3.16, 13.5], [5.87, 7.73, 15.0], [-2.9, 5.56, 14.99], [-2.06, 8.46, 15.0], [-0.8, 3.38, 15.0], [0.03, 6.28, 14.99], [0.84, 9.19, 14.99], [1.28, 1.22, 15.01], [2.12, 4.12, 14.96], [2.95, 7.02, 14.99], [9.21, 0.5, 15.01], [4.2, 1.94, 14.97], [5.03, 4.85, 14.96], [7.13, 2.66, 14.99], [4.2, 8.22, 16.4], [6.3, 6.04, 16.36], [-3.74, 8.94, 16.39], [8.39, 3.86, 16.38], [-1.64, 6.76, 16.38], [-0.81, 9.67, 16.38], [-0.39, 1.69, 16.4], [0.44, 4.59, 16.38], [1.27, 7.49, 16.39], [7.55, 0.97, 16.4], [2.53, 2.42, 16.37], [3.36, 5.32, 16.36], [5.45, 3.14, 16.36], [5.88, 7.73, 17.76], [-2.9, 5.55, 17.75], [-2.05, 8.46, 17.77], [-0.81, 3.36, 17.78], [0.03, 6.27, 17.78], [0.86, 9.18, 17.81], [1.29, 1.21, 17.78], [2.1, 4.11, 17.76], [2.94, 7.01, 17.78], [9.23, 0.48, 17.82], [4.2, 1.94, 17.77], [5.03, 4.84, 17.74], [7.13, 2.64, 17.77], [-4.0, 8.72, 1.68], [0.12, 1.68, 1.7], [-1.23, 4.08, 1.67], [-2.61, 6.41, 1.66], [-1.25, 8.74, 1.64], [2.86, 1.64, 1.7], [1.49, 4.04, 1.69], [0.11, 6.41, 1.67], [1.5, 8.74, 1.67], [5.6, 1.65, 1.65], [4.22, 3.98, 1.66], [2.84, 6.34, 1.65], [4.2, 8.71, 1.67], [8.32, 1.7, 1.67], [6.94, 4.03, 1.64], [5.54, 6.36, 1.66], [-2.59, 7.95, 3.88], [1.49, 0.88, 3.91], [0.12, 3.24, 3.87], [-1.24, 5.61, 3.88], [0.13, 7.96, 3.9], [4.22, 0.87, 3.87], [2.86, 3.21, 3.87], [1.5, 5.57, 3.87], [2.85, 7.94, 3.86], [6.92, 0.88, 3.88], [5.57, 3.22, 3.87], [4.2, 5.57, 3.87], [5.56, 7.93, 3.89], [9.64, 0.88, 3.87], [8.28, 3.24, 3.86], [6.92, 5.59, 3.86], [-1.23, 7.16, 6.11], [2.86, 0.09, 6.1], [1.49, 2.44, 6.1], [0.14, 4.81, 6.04], [1.49, 7.15, 6.07], [5.57, 0.09, 6.12], [4.21, 2.44, 6.11], [2.84, 4.79, 6.1], [4.2, 7.15, 6.08], [2.84, 9.48, 6.08], [6.92, 2.46, 6.1], [5.55, 4.8, 6.09], [-3.95, 7.15, 6.1], [0.13, 0.08, 6.08], [-1.25, 2.4, 6.04], [-2.6, 4.81, 6.08], [0.2, 6.34, 8.25], [-1.18, 8.76, 8.33], [2.85, 1.67, 8.33], [1.47, 4.01, 8.33], [2.85, 6.3, 8.33], [1.52, 8.62, 8.31], [5.61, 1.66, 8.39], [4.19, 3.98, 8.32], [5.56, 6.33, 8.33], [4.21, 8.7, 8.29], [8.26, 1.63, 8.28], [6.92, 4.05, 8.24], [-2.54, 6.41, 8.36], [-3.94, 8.74, 8.29], [0.08, 1.66, 8.3], [-1.18, 3.97, 8.14], [-0.65, 6.48, 10.57], [-2.58, 8.11, 10.47], [4.18, 1.07, 10.52], [2.64, 3.3, 10.54], [4.27, 5.39, 10.5], [2.96, 7.73, 10.46], [6.75, 0.39, 10.56], [7.31, 2.87, 10.45], [5.6, 7.96, 10.44], [9.5, 0.82, 10.47], [6.89, 5.67, 10.62], [1.39, 0.92, 10.46], [-0.09, 3.24, 10.46], [-1.97, 4.64, 10.21]]}, "run_times": ["search for forms and paths on the learned potential PET-MAD, 26 runs (107 to 185 atoms): 3 to 1,432 s each on 8 vCPUs (AMD EPYC, AMD EPYC 9755, Intel Xeon).", "search for forms and paths on the learned potential PET-MAD, 3 runs (183 to 185 atoms): 53 to 8,849 s each on 16 vCPUs (AMD EPYC 9755, Intel Xeon).", "force constants on the learned potential PET-MAD, from which DFT's optimiser starts, 37 runs (183 to 185 atoms): 62 to 332 s each on 8 vCPUs (AMD EPYC, AMD EPYC 9755, Intel Xeon).", "r²SCAN relaxations of forms, paths and saddles in the DFT code, 45 runs (183 to 185 atoms): 15 to 242 s each on one H100.", "r²SCAN single point, with a search for lower electronic states, in the DFT code, 22 runs (108 to 185 atoms): 43 to 99 s each on one H100.", "PBEsol stresses of the perfect crystal, for its lattice, in the DFT code (1 atoms): 5 s on 16 vCPUs (AMD EPYC).", "PBEsol single point, with a search for lower electronic states, in the DFT code, 12 runs (107 to 185 atoms): 22 to 50 s each on one H100.", "RPBE stresses of the perfect crystal, for its lattice, in the DFT code (1 atoms): 5 s on 16 vCPUs (AMD EPYC).", "RPBE single point, with a search for lower electronic states, in the DFT code, 12 runs (107 to 185 atoms): 23 to 52 s each on one H100.", "r²SCAN single point, with a search for lower electronic states, in the DFT code, 2 runs (108 to 184 atoms): 49 to 62 s each on one H200.", "PBEsol single point, with a search for lower electronic states, in the DFT code, 2 runs (108 to 184 atoms): 20 to 35 s each on one H200.", "RPBE single point, with a search for lower electronic states, in the DFT code, 2 runs (108 to 184 atoms): 27 to 34 s each on one H200.", "r²SCAN relaxations of forms, paths and saddles in the DFT code, 5 runs (107 to 108 atoms): 547 to 1,290 s each on 8 vCPUs (AMD EPYC, Intel Xeon).", "r²SCAN single point, with a search for lower electronic states, in the DFT code, 4 runs (107 atoms): 375 to 404 s each on 16 vCPUs (AMD EPYC)."]}